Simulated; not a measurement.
{"formula": "HfMn6GaSn5", "space_group": "P-6m2", "property": "electric field gradients and quadrupole couplings", "method": {"name": "r²SCAN", "program": "dft", "known_error": "In our tests on 74 crystals, none a known magnet or with a U, 83 quadrupole couplings lay typically 10% from the measured ones, but small ones can be far off, and in four salts with nearly degenerate d orbitals Fe's Mössbauer splittings were mostly 1.6 to 3 times too large."}, "notes": ["The gradients are for atoms at rest. Vzz is the tensor's principal value of largest size. A coupling is the size of eQVzz/h, for the isotope's tabulated quadrupole moment Q (Stone, IAEA, INDC(NDS)-0833, 2021). A site's number counts its element's sites in the structure's order.", "Spin–orbit coupling is left out, which can move the gradients at and beside Hf and Sn. In our tests it moved some heavy elements' by next to nothing, and Bi's in Bi₂Se₃ by over half.", "The remaining notes are on the crystal's structure and ground state.", "r²SCAN puts grey tin, the reference for Sn, about 0.1 eV per atom too far below white tin, the metal (against the real difference in Mehl et al., arXiv:2010.07168). So a metal's formation energy can be about 0.1 eV too high for each Sn atom, as our fit to measured intermetallics also finds, with a wide scatter. That changes its energy above the hull only where elemental Sn is a competing phase.", "A non-collinear magnetic order, of which none was calculated, may be lower.", "r²SCAN can give a metal moments that are too large, or that the real one lacks, and can choose the wrong order.", "r²SCAN's large moments on Mn made several metals' volumes over 5% too large in our tests."], "caution": "The crystal's structure or ground state is in some doubt; see the notes after the results.", "structure": {"cell": {"a": 5.484, "c": 8.979}, "sites": [["Hf", "1a", 0, 0, 0], ["Mn", "6n", 0.4968, 0.5032, 0.2392], ["Ga", "1c", "1/3", "2/3", 0], ["Sn", "1d", "1/3", "2/3", 0.5], ["Sn", "1e", "2/3", "1/3", 0], ["Sn", "1f", "2/3", "1/3", 0.5], ["Sn", "2g", 0, 0, 0.3291]], "relaxed_in": "r²SCAN", "starting_structure": "a calculated one, made by putting other elements into a structure from the Materials Project or the Crystallography Open Database and relaxing it with the learned potential PET-OMat"}, "values": {"sites": {"Hf": {"Vzz_1e21_V_per_m2": 3.54, "asymmetry": 0.2, "isotope": "177Hf", "quadrupole_coupling_size_MHz": 288, "highest_NQR_line_MHz": 61.5}, "Mn": {"Vzz_1e21_V_per_m2": -4.11, "asymmetry": 0.57, "isotope": "55Mn", "quadrupole_coupling_size_MHz": 32.8, "highest_NQR_line_MHz": 9.32}, "Ga": {"Vzz_1e21_V_per_m2": -7.35, "asymmetry": 0.55, "Vzz_axis": "along c", "isotope": "69Ga", "quadrupole_coupling_size_MHz": 30.4, "highest_NQR_line_MHz": 16.0}, "Sn1": {"Vzz_1e21_V_per_m2": -19.6, "asymmetry": 0.16}, "Sn2": {"Vzz_1e21_V_per_m2": -13.8, "asymmetry": 0.06}, "Sn3": {"Vzz_1e21_V_per_m2": -17.8, "asymmetry": 0.23}, "Sn4": {"Vzz_1e21_V_per_m2": 2.84, "asymmetry": 0.16}}}, "ground_state": {"method": "r²SCAN", "program": "dft", "energy_above_hull_meV_per_atom": 24, "magnetic_order": "antiferromagnetic"}, "notes_on_the_results": {"notes": ["By Löwdin's projections, Ga's p orbital along the axis of Vzz holds 1.02 electrons, and the two across it 0.86 each on average. These counts move charge from anions to cations, so they compare only between sites with like neighbours, and to about 0.03 electron. In our tests an imbalance of under 0.2 electron followed the gradient poorly.", "At Hf, Mn, Sn1, Sn2, Sn3 and Sn4, a coarser mesh of k-points may change the gradient by up to a quarter, or by 0.04 × 10²¹ V/m² where it is small.", "The gradients are those of the magnetic state, whose order, uneven filling of the orbitals or slight distortion can give a site a gradient or an asymmetry that the structure's symmetry forbids. Where it makes a site's atoms differ, the largest is given. Vzz runs from −4.11 to −3.46 at Mn. An NQR line leaves out the hyperfine field of that order, which would split it.", "The remaining notes are on the crystal's structure and ground state.", "In its magnetic order, a distortion strains the crystal by up to 0.3% and shifts atoms by up to 0.08 Å, which is averaged out in the structure that is given."]}, "run_times": {"this_property": ["r²SCAN single point with electric field gradients, 2 runs (26 atoms, spin-polarised): 2.8 min (135 k-points) and 3.8 min (240 k-points) on 16 vCPUs (AMD EPYC).", "r²SCAN single point (26 atoms, 300 k-points, spin-polarised): 5.4 min on 16 vCPUs (AMD EPYC).", "Together these used 3.2 vCPU-hours."]}}